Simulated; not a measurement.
{"formula": "GeTe", "space_group": "R3m", "property": "relaxed structure and ground state", "method": {"name": "HSEsol", "program": "dft", "in_general": "The crystal is relaxed with density functional theory in a plane-wave PAW code, using HSEsol, a hybrid of PBEsol with a quarter of exact exchange at short range, with spin. DFT starts from a learned potential's guess (PET-MAD or PET-OMat) where that lies near the starting structure, and from the starting structure too where the guess goes far. A few collinear magnetic orders are tried wherever a moment survives, and the relaxation keeps the starting symmetry unless such an order lowers it. All this is at 0 K, for perfectly ordered crystals, without zero-point energy, spin–orbit coupling, a Hubbard U or long-range dispersion forces. Here r²SCAN relaxes each crystal first and searches its magnetic orders. HSEsol then relaxes it again on a coarser k-mesh, and its energy is corrected to the usual mesh by the change that r²SCAN shows between the two. In HSE06, where we tested it, that leaves an error of about 2 meV per atom in an insulator, and up to 20 in a metal. Where both functionals give a crystal no moments and a gap of over 0.15 eV, and r²SCAN shows that the coarser mesh displaces its structure, that is corrected in the same way.", "caveats": ["Spin–orbit coupling, which is left out, may narrow this gap. In our tests on 257 tellurides, pooled over methods from PBE and r²SCAN to hybrids and G₀W₀, it took 0.2 eV off the gap in the median, and up to 0.6.", "HSEsol keeps HSE06's screening length, which HSE06's authors chose partly by its agreement with 13 solids' measured band gaps, and this crystal may have been among them."]}, "values": {"volume_Å3_per_atom": 26.52, "density_g_per_cm3": 6.27, "formation_energy_eV_per_atom": -0.06, "band_gap_eV": 0.64, "least_direct_gap_eV": 0.89, "magnetic_order": "none"}, "structure": {"cell": {"a": 4.142, "c": 10.71}, "sites": [["Ge", "3a", 0, 0, 0], ["Te", "3a", 0, 0, 0.4684]], "relaxed_in": "HSEsol", "starting_structure": "a calculated one from the Materials Project", "before_relaxation": {"space_group": "R3m", "cell": {"a": 4.189, "c": 11.037}, "sites": [["Ge", "3a", 0, 0, 0], ["Te", "3a", 0, 0, 0.4634]]}}, "notes_on_the_results": {"notes": ["Relaxed GeTe: space group R3m, 2 atoms in the primitive cell, 26.52 Å³ per atom, 6.27 g/cm³", "Neighbours: Ge has 6 Te (3 at 2.80 and 3 at 3.20 Å). Te has 6 Ge (3 at 2.80 and 3 at 3.20 Å).", "The strongest bonds, judged by their lengths, form a three-dimensional network, which would be layers without the Ge–Te bonds of 3.20 Å or more.", "Formation energy: −0.060 eV per atom, from Ge (space group Fd-3m) and trigonal Te (space group P3_121).", "Magnetism: no moments.", "r²SCAN had relaxed the crystal to 27.98 Å³ per atom.", "Band gap (HSEsol): 0.64 eV, indirect, from a point near k = (0.16, 0, 0.76) to the zone-boundary point k = (0.5, 0, 0.5). The least direct gap is 0.89 eV, at the zone-boundary point k = (0.5, 0, 0.5). Spin–orbit coupling, which is left out, may narrow this gap. In our tests on 257 tellurides, pooled over methods from PBE and r²SCAN to hybrids and G₀W₀, it took 0.2 eV off the gap in the median, and up to 0.6. On this structure r²SCAN's gap is 0.45 eV, and its least direct gap is 0.66 eV. Here k is in the reciprocal axes of the conventional cell."]}, "run_times": {"this_calculation": ["r²SCAN single point, 5 runs (2 atoms): from 3 s (784 k-points) to 4 s (196 k-points, spin-polarised) on 4 vCPUs (AMD EPYC), summing to 16 s.", "r²SCAN relaxation, 4 runs (2 atoms): from 4 s (196 k-points, 6 steps) to 7 s (784 k-points, 8 steps) on 4 vCPUs (AMD EPYC), summing to 23 s.", "HSEsol relaxation (2 atoms, 196 k-points, 7 steps): 4.0 min on 16 vCPUs (Intel Xeon).", "HSEsol single point (2 atoms, 196 k-points): 11 s on 16 vCPUs (AMD EPYC).", "r²SCAN single point with band energies, 4 runs (2 atoms, 432 k-points): from 3 s (bands at 41 k-points) to 4 s (bands at 248 k-points) on 4 vCPUs (AMD EPYC), summing to 13 s.", "HSEsol single point with band energies (2 atoms, 7×7×7 k-mesh, bands at 8 k-points): 24 s on 16 vCPUs (AMD EPYC).", "Together these used 78 vCPU-minutes."]}}